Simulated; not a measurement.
{"formula": "YCd4O(BO3)3", "space_group": "Cm", "property": "the band gap in LAK, TASK, mTASK or HLE17, semilocal stand-ins for a hybrid", "method": {"name": "a meta-GGA made for gaps, starting from the crystal as relaxed in r²SCAN", "program": "VASP 6.6.1", "settings": {"functional": "HLE17"}, "run_in": "HLE17", "in_general": "Each meta-GGA is self-consistent on the ground state's structure and magnetic order, without spin–orbit coupling. In our tests against measured gaps, mean errors for s–p semiconductors and wide-gap insulators were: TASK +0.1 and −0.5 eV, mTASK +0.4 and +0.5, LAK −0.2 and −2.4, HLE17 −0.3 and −1.7, and r²SCAN −0.6 and −2.5. All were low for oxides with empty d shells, and TASK averaged −0.7 in oxides and fluorides. VASP gives the levels, and our own scripts find the band edges. Any check in GPAW calls Libxc through a wrapper of our own for LAK and HLE17, and makes some of its PAW files afresh.", "caveats": ["HLE17's authors scaled its exchange and correlation empirically, partly to match semiconductors' measured band gaps, and this crystal may have been among those used."]}, "values": {"band_gap_in_HLE17_in_eV": 3.32, "excess_of_the_least_direct_gap_over_the_band_gap_in_HLE17_in_eV": 0.06}, "structure": {"cell": {"a": 7.924, "b": 15.726, "c": 3.491, "beta": 99.99}, "sites": [["Y", "2a", 0.0006, 0, -0.0041], ["Cd", "4b", 0.1401, 0.3882, 0.3351], ["Cd", "4b", 0.2615, 0.184, 0.6337], ["B", "2a", 0.3693, 0, 0.7062], ["B", "4b", 0.4513, 0.3039, 0.0868], ["O", "2a", 0.195, 0, 0.5832], ["O", "2a", 0.8236, 0, 0.4231], ["O", "4b", 0.0879, 0.1417, 0.0681], ["O", "4b", 0.2901, 0.324, 0.8919], ["O", "4b", 0.4556, 0.0763, 0.7671], ["O", "4b", 0.476, 0.2323, 0.3129]], "relaxed_in": "r²SCAN", "starting_structure": "a measured one from the Crystallography Open Database"}, "notes_on_the_results": {"notes": ["Band gap in HLE17, by VASP, on the structure that r²SCAN gave: 3.32 eV, indirect, from the zone-boundary point k = (0, 1, 0) to Γ. The least direct gap is 3.38 eV, at Γ. Here k is in the reciprocal axes of the conventional cell.", "Band gap in r²SCAN itself, by our DFT code in the ground state: 2.66 eV, indirect, from the zone-boundary point k = (0, 1, 0) to Γ."]}, "run_times": {"this_calculation": ["VASP, HLE17 ground state and band-edge search (18 atoms, 48 k-points): 5.5 min on 16 vCPUs (Intel Xeon)."]}}